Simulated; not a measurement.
{"series": "Capture at the levels of Mg_Si–O_C in 4H-SiC", "what_changes": "the charge", "about": "These values are gathered from the members' own records, and the series may have further members that aren't given here. A pair of members is compared in the methods that have both. The methods disagree on it if two put it in opposite orders, each by more than any stated margin, and it's otherwise too close to tell if one is within that margin. Signs are counted likewise. A percentage is null where the mean size is within the margin. Agreement between methods doesn't show that they're right.", "quantities": [{"quantity": "the level above the valence band, in eV", "methods_and_checks": ["DFT, in supercells of 120 to 224 sites, with the screened hybrid HSE06, r²SCAN with 1/ε∞ of exact exchange (DD-r²SCAN), the middle-range hybrid HISS and plain r²SCAN. Each has its own band edges and its own curves, along the line between the two charges' minima. A small v is a vacancy. HSE06's levels passed their lab check, missing 55 measured ones, mostly in Si, Ge and GaN, by 0.13 eV on average (10% of the gap), while HISS's and r²SCAN's failed it. HSE06's differences within a host missed by 0.14 eV, nearly their own mean size, its only three in oxides were about 0.4 eV too shallow, and no gate oxide or silicon nitride was checked."], "members": [{"member": "(+1/0)", "note": "It lies on the hexagonal site of C and the quasi-cubic site of Si.", "HSE06": 0.31, "DD-r²SCAN": 0.46, "HISS": 0.55, "r²SCAN": 0.06}, {"member": "(0/-1)", "note": "It lies on the hexagonal site of C and the quasi-cubic site of Si. Its own record has further notes.", "HSE06": 3.05, "DD-r²SCAN": 3.12, "HISS": 3.39, "r²SCAN": 2.57}], "agreement": {"margin": 0.03, "all methods": {"on_each_member's_sign": {"agree": 2, "disagree": 0}, "on_each_pair's_order": {"agree": 1, "disagree": 0}}, "DD-r²SCAN against HSE06": {"on_each_member's_sign": {"agree": 2, "disagree": 0}, "on_each_pair's_order": {"agree": 1, "disagree": 0}, "mean_difference": 0.11, "mean_absolute_difference_as_percent_of_the_mean_size": 6.5, "mean_absolute_difference_in_changes_between_members_as_percent_of_their_mean_size": 2.9}, "HISS against HSE06": {"on_each_member's_sign": {"agree": 2, "disagree": 0}, "on_each_pair's_order": {"agree": 1, "disagree": 0}, "mean_difference": 0.29, "mean_absolute_difference_as_percent_of_the_mean_size": 17.3, "mean_absolute_difference_in_changes_between_members_as_percent_of_their_mean_size": 3.6}, "r²SCAN against HSE06": {"on_each_member's_sign": {"agree": 2, "disagree": 0}, "on_each_pair's_order": {"agree": 1, "disagree": 0}, "mean_difference": -0.365, "mean_absolute_difference_as_percent_of_the_mean_size": 21.7, "mean_absolute_difference_in_changes_between_members_as_percent_of_their_mean_size": 8.4}}}, {"quantity": "the mean of the two charges' relaxation energies, in eV", "methods_and_checks": ["DFT, in supercells of 120 to 224 sites, with the screened hybrid HSE06, r²SCAN with 1/ε∞ of exact exchange (DD-r²SCAN), the middle-range hybrid HISS and plain r²SCAN. Each has its own band edges and its own curves, along the line between the two charges' minima. A small v is a vacancy. These missed their lab check: 20 in HSE06, mostly in GaN, were too large by 0.17 eV on average (53% of their mean), as an offset and not a factor, though changes within a host were good to 28%."], "members": [{"member": "(+1/0)", "note": "It lies on the hexagonal site of C and the quasi-cubic site of Si.", "HSE06": 0.36, "DD-r²SCAN": 0.38, "HISS": 0.48, "r²SCAN": 0.24}, {"member": "(0/-1)", "note": "It lies on the hexagonal site of C and the quasi-cubic site of Si. Its own record has further notes. r²SCAN's rests on an extended curve.", "HSE06": 0.63, "DD-r²SCAN": 0.77, "HISS": 0.79, "r²SCAN": 0.7}], "agreement": {"margin": 0.03, "all methods": {"on_each_member's_sign": {"agree": 2, "disagree": 0}, "on_each_pair's_order": {"agree": 1, "disagree": 0}}, "DD-r²SCAN against HSE06": {"on_each_member's_sign": {"agree": 2, "disagree": 0}, "on_each_pair's_order": {"agree": 1, "disagree": 0}, "mean_difference": 0.08, "mean_absolute_difference_as_percent_of_the_mean_size": 16.2, "mean_absolute_difference_in_changes_between_members_as_percent_of_their_mean_size": 44.4}, "HISS against HSE06": {"on_each_member's_sign": {"agree": 2, "disagree": 0}, "on_each_pair's_order": {"agree": 1, "disagree": 0}, "mean_difference": 0.14, "mean_absolute_difference_as_percent_of_the_mean_size": 28.3, "mean_absolute_difference_in_changes_between_members_as_percent_of_their_mean_size": 14.8}, "r²SCAN against HSE06": {"on_each_member's_sign": {"agree": 2, "disagree": 0}, "on_each_pair's_order": {"agree": 1, "disagree": 0}, "mean_difference": -0.025, "mean_absolute_difference_as_percent_of_the_mean_size": 19.2, "mean_absolute_difference_in_changes_between_members_as_percent_of_their_mean_size": 70.4}}}]}